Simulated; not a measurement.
{"formula": "AgNO3", "space_group": "Pbca", "property": "Seebeck coefficient against doping and temperature", "of": {"carriers": "electrons"}, "method": {"name": "Boltzmann equation at a constant relaxation time, on HSE06's bands with spin–orbit coupling, as our own script fitted them to its levels and r²SCAN's", "program": "The DFT code and BoltzTraP2 26.3.1", "known_error": "In our only tests with gaps over 1 eV in r²SCAN, on three oxides and TiCoSb, whose gaps reach 2.2 eV, it fell short of all 14 measured coefficients, typically by a third. Our checks add no k-points between the lines that a note describes, so a value can occasionally be off by several times what they show, above all where many bands cross near an edge, as in a supercell."}, "notes": ["Each mass is that of one parabolic band with as many electrons and the same conductivity or Seebeck coefficient.", "The values without an axis are for grains of all orientations side by side.", "While one sign of carrier conducts, the coefficient depends on how the relaxation time changes with energy, and not on its length. The second set of values has scattering in proportion to the density of states, which in doped crystals missed measurements by more, nearly always falling short, and sometimes had the wrong sign.", "The highest power factor is sought among the dopings of 10¹⁷ to 10²¹ per cm³ that give the coefficient the carriers' own sign, and leave the Fermi level within 0.5 eV of the gap.", "Doping only moves the Fermi level in the static crystal's bands, which is crude at 10²¹ per cm³. Phonon drag and polarons are left out, and whether the crystal can be so doped or so heated isn't calculated.", "The remaining notes are on the crystal's structure and ground state.", "r²SCAN puts Cu's and Ag's filled d levels too high, so such a compound's gap is typically 0.8 to 1.5 eV too narrow, and can close."], "values": {"net_doping_per_cm3": [1e+18, 1e+19, 1e+20, 1e+21], "seebeck_coefficient_microvolt_per_K": {"300 K": [-534, -337, -157, -49], "600 K": [-640, -442, -251, -101], "900 K": [-710, -512, -317, -144]}, "seebeck_coefficient_with_scattering_by_density_of_states_microvolt_per_K": {"300 K": [-476, -280, -101, 24], "600 K": [-568, -370, -177, -11], "900 K": [-631, -433, -237, -56]}, "seebeck_coefficient_by_axis_microvolt_per_K": {"a": {"300 K": [-529, -333, -154, -50], "600 K": [-638, -441, -250, -101], "900 K": [-713, -515, -320, -150]}, "b": {"300 K": [-544, -347, -170, -76], "600 K": [-666, -468, -278, -124], "900 K": [-732, -534, -338, -158]}, "c": {"300 K": [-531, -334, -151, -22], "600 K": [-623, -425, -232, -75], "900 K": [-691, -493, -298, -126]}}, "conductivity_over_relaxation_time_1e18_per_ohm_m_s": {"300 K": [0.019, 0.19, 1.7, 10], "600 K": [0.013, 0.13, 1.2, 8.0], "900 K": [0.0086, 0.086, 0.83, 6.1]}, "conductivity_over_relaxation_time_by_axis_1e18_per_ohm_m_s": {"a": {"300 K": [0.013, 0.13, 1.2, 7.1], "600 K": [0.0091, 0.091, 0.85, 5.4], "900 K": [0.006, 0.059, 0.57, 4.2]}, "b": {"300 K": [0.015, 0.15, 1.5, 12], "600 K": [0.012, 0.12, 1.2, 9.5], "900 K": [0.0091, 0.091, 0.89, 7.3]}, "c": {"300 K": [0.028, 0.28, 2.5, 11], "600 K": [0.018, 0.18, 1.7, 9.0], "900 K": [0.011, 0.11, 1.0, 6.8]}}, "fermi_level_above_the_conduction_band_bottom_eV": {"300 K": [-0.1, -0.04, 0.04, 0.18], "600 K": [-0.26, -0.14, -0.02, 0.15], "900 K": [-0.47, -0.29, -0.11, 0.1]}, "conductivity_mass_in_electron_masses": {"300 K": [1.5, 1.5, 1.6, 2.8], "600 K": [2.1, 2.1, 2.3, 3.5], "900 K": [3.3, 3.3, 3.4, 4.6]}, "seebeck_mass_in_electron_masses": {"300 K": [1.4, 1.4, 1.4, 1.7], "600 K": [1.6, 1.6, 1.6, 1.8], "900 K": [1.8, 1.8, 1.8, 1.9]}, "highest_power_factor_over_relaxation_time_1e10_W_per_m_K2_s": {"300 K": 4.3, "600 K": 9.6, "900 K": 13}, "doping_at_that_power_factor_per_cm3": {"300 K": 1e+20, "600 K": 4e+20, "900 K": 6e+20}, "seebeck_coefficient_at_that_power_factor_microvolt_per_K": {"300 K": -144, "600 K": -159, "900 K": -175}, "gap_of_these_bands_eV": 3.76}, "structure": {"cell": {"a": 6.945, "b": 7.258, "c": 10.09}, "sites": [["Ag", "8c", 0.1113, 0.0253, 0.1199], ["N", "8c", 0.1251, 0.133, 0.4033], ["O", "8c", 0.0055, 0.2101, 0.3292], ["O", "8c", 0.1324, 0.1702, 0.5252], ["O", "8c", 0.2379, 0.0153, 0.356]], "relaxed_in": "r²SCAN", "starting_structure": "a measured one from the Crystallography Open Database"}, "ground_state": {"method": "r²SCAN", "program": "dft", "energy_above_hull_meV_per_atom": 0, "magnetic_order": "none"}, "notes_on_the_results": {"notes": ["The bands are r²SCAN's, corrected by a fit to HSE06's own levels at 35 k-points. Near the edges the fit misses a point that is left out of it by about 2 meV, on average.", "The bands have a gap of 3.76 eV, against a gap of 2.38 eV in r²SCAN with spin–orbit coupling.", "Within 0.3 eV of their bottom, the conduction bands have minima at Γ (one valley), at Γ (one valley, 0.22 eV higher) and at the zone-boundary point k = (0.5, 0, 0) (one valley, 0.26 eV higher). Here k is in the reciprocal axes of the conventional cell. Valleys with a barrier of under 15 meV between them count as one. Where two bands cross, the interpolation can make the crossing look like a valley.", "The sums count the calculated bands' states within 1.2 eV of the band edges, with BoltzTraP2's limit on the Fermi function's argument (fd._FD_XMAX) set to 60. For the second set, our script finds the mean squared velocity at each energy in bins of 0.005 meV, on up to eight randomly shifted k-meshes.", "BoltzTraP2 interpolated the bands from 126 k-points that symmetry leaves distinct, and misses further points near the edges by about 2 meV. The crystal's lattice planes lie up to 10.1 Å apart, so each k-point near a band edge was put on a line of 12 across the zone, at right angles to those planes. As a check, the sums were repeated with lines of half as many, and with a Fourier series that is smoother from one line to the next, each time with other random shifts. That changes the given tables of Seebeck coefficients and conductivities by 3% or less, with a coefficient's size taken as at least 86 μV/K and at most 500."]}, "run_times": {"this_property": ["r²SCAN+SOC single point with band energies, 3 runs (40 atoms, 24 k-points): from 30 s (bands at 5 k-points) to 89 s (bands at 34 k-points) on 16 vCPUs (Intel Xeon), summing to 2.7 min.", "Gaussian-process model of a hybrid's correction to the bands, 3 runs: 1 to 2 s each on 4 vCPUs (AMD EPYC), summing to 4 s.", "HSE06+SOC single point with band energies, 5 runs (40 atoms, 8 k-points, bands at 6 k-points, light settings): 2.3 to 3.6 min each on 32 vCPUs (Intel Xeon), summing to 16 min.", "r²SCAN+SOC single point with band energies, 3 runs (40 atoms, 24 k-points): from 74 s (bands at 33 k-points) to 8.8 min (bands at 32 k-points) on 16 vCPUs (Intel Xeon), summing to 12 min.", "BoltzTraP2, band interpolation and Boltzmann transport, 3 runs (40 atoms, 26 bands): from 20 s (126 irreducible k-points) to 26 s (68 irreducible k-points) on 4 vCPUs (AMD EPYC), summing to 67 s.", "BoltzTraP2, band interpolation and search for valleys (40 atoms, 26 bands, 34 irreducible k-points): 3 s on 4 vCPUs (AMD EPYC).", "Together these used 12 vCPU-hours."]}}